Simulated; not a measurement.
{"formula": "Na3Bi2InS6", "space_group": "C2/m", "property": "electric field gradients and quadrupole couplings", "method": {"name": "r²SCAN", "program": "dft", "known_error": "In our tests on 74 crystals, 83 quadrupole couplings of various elements lay typically 10% from the measured ones, and within 25% four times in five, though small ones can be far off."}, "notes": ["The gradients are for atoms at rest. Vzz is the tensor's principal value of largest size. A coupling is the size of eQVzz/h, for the isotope's tabulated quadrupole moment Q (Stone, IAEA, INDC(NDS)-0833, 2021, and for Bi arXiv:2503.19488). A site's number counts its element's sites in the structure's order. The gradients are calculated with harder PAW data than usual, which can change the gradients at elements other than Bi by about a tenth.", "Spin–orbit coupling is left out, which can move the gradients at and beside Bi and In. In our tests it moved some heavy elements' by next to nothing, and Bi's in Bi₂Se₃ by over half.", "The remaining notes are on the crystal's structure and ground state.", "Without spin–orbit coupling, the gap in r²SCAN of a compound of Pb, Bi or Po can be far wider than the real one, as it is in PbTe and Bi₂Te₃.", "With spin–orbit coupling a gap in r²SCAN is usually too narrow, so it needn't be nearer the real one than the gap without."], "structure": {"cell": {"a": 6.888, "b": 11.943, "c": 7.091, "beta": 108.96}, "sites": [["Na", "2a", 0, 0, 0], ["Na", "4g", 0, 0.3304, 0], ["Bi", "4h", 0, 0.1664, 0.5], ["In", "2d", 0, 0.5, 0.5], ["S", "4i", 0.2616, 0, 0.7301], ["S", "8j", 0.2359, 0.3419, 0.7325]], "relaxed_in": "r²SCAN", "starting_structure": "a calculated one from the Alexandria database"}, "values": {"sites": {"Na1": {"Vzz_1e21_V_per_m2": 0.53, "asymmetry": 0.67, "isotope": "23Na", "quadrupole_coupling_size_MHz": 1.34, "highest_NQR_line_MHz": 0.718}, "Na2": {"Vzz_1e21_V_per_m2": -0.3, "asymmetry": 0.0, "isotope": "23Na", "quadrupole_coupling_size_MHz": 0.757, "highest_NQR_line_MHz": 0.379}, "Bi": {"Vzz_1e21_V_per_m2": 2.8, "asymmetry": 0.08, "Vzz_axis": "at 59° to its shortest bond (to S)", "isotope": "209Bi", "quadrupole_coupling_size_MHz": 28.6, "highest_NQR_line_MHz": 4.77}, "In": {"Vzz_1e21_V_per_m2": -1.06, "asymmetry": 0.43, "isotope": "115In", "quadrupole_coupling_size_MHz": 19.7, "highest_NQR_line_MHz": 3.24}, "S1": {"Vzz_1e21_V_per_m2": 1.82, "asymmetry": 0.72, "isotope": "33S", "quadrupole_coupling_size_MHz": 3.06, "highest_NQR_line_MHz": 1.66}, "S2": {"Vzz_1e21_V_per_m2": 1.54, "asymmetry": 0.62, "isotope": "33S", "quadrupole_coupling_size_MHz": 2.59, "highest_NQR_line_MHz": 1.38}}}, "ground_state": {"method": "r²SCAN", "program": "dft", "energy_above_hull_meV_per_atom": 10, "magnetic_order": "none"}, "notes_on_the_results": {"notes": ["By Löwdin's projections, Bi's p orbital along the axis of Vzz holds 0.71 electrons, and the two across it 0.71 each on average. These counts move charge from anions to cations, so they compare only between sites with like neighbours, and to about 0.03 electron. In our tests an imbalance of under 0.2 electron followed the gradient poorly."]}, "run_times": {"this_property": ["r²SCAN single point with electric field gradients (12 atoms, 160 k-points, 800 eV cutoff): 66 s on 4 vCPUs (Intel Xeon).", "r²SCAN single point (12 atoms, 160 k-points): 35 s on 4 vCPUs (Intel Xeon).", "Together these used 6.7 vCPU-minutes."]}}